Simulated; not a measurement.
{"formula": "SiC", "space_group": "P6_3mc", "property": "electric field gradients and quadrupole couplings", "method": {"name": "r²SCAN", "program": "dft", "known_error": "In our tests on 74 crystals, 83 quadrupole couplings of various elements lay typically 10% from the measured ones, and within 25% four times in five, though small ones can be far off."}, "notes": ["The gradients are for atoms at rest. Vzz is the tensor's principal value of largest size. A site's number counts its element's sites in the structure's order.", "The remaining notes are on the crystal's structure and ground state.", "The gap in r²SCAN is typically 20 to 30% too narrow, by our tests."], "caution": "The crystal's structure or ground state is in some doubt; see the notes after the results.", "values": {"sites": {"Si1": {"Vzz_1e21_V_per_m2": -0.066, "asymmetry": 0.0}, "Si2": {"Vzz_1e21_V_per_m2": 0.188, "asymmetry": 0.0}, "Si3": {"Vzz_1e21_V_per_m2": 0.26, "asymmetry": 0.0}, "C1": {"Vzz_1e21_V_per_m2": 0.2, "asymmetry": 0.0, "Vzz_axis": "along c (towards a neighbouring Si)"}, "C2": {"Vzz_1e21_V_per_m2": 0.042, "asymmetry": 0.0, "Vzz_axis": "along c (towards a neighbouring Si)"}, "C3": {"Vzz_1e21_V_per_m2": 0.013, "asymmetry": 0.0, "Vzz_axis": "along c (towards a neighbouring Si)"}}}, "structure": {"cell": {"a": 3.079, "c": 15.106}, "sites": [["Si", "2a", 0, 0, 0], ["Si", "2b", "1/3", "2/3", 0.1668], ["Si", "2b", "1/3", "2/3", 0.8333], ["C", "2a", 0, 0, 0.3746], ["C", "2b", "1/3", "2/3", 0.0418], ["C", "2b", "1/3", "2/3", 0.7083]], "relaxed_in": "r²SCAN", "starting_structure": "a measured one from the Crystallography Open Database"}, "ground_state": {"method": "r²SCAN", "program": "dft", "energy_above_hull_meV_per_atom": 0, "magnetic_order": "none"}, "notes_on_the_results": {"notes": ["By Löwdin's projections, C1's p orbital along the axis of Vzz holds 1.27 electrons, and the two across it 1.29 each on average; C2's p orbital along the axis of Vzz holds 1.28 electrons, and the two across it 1.28 each on average; C3's p orbital along the axis of Vzz holds 1.28 electrons, and the two across it 1.28 each on average. These counts move charge from anions to cations, so they compare only between sites with like neighbours, and to about 0.03 electron. So small an imbalance says little about the gradient.", "The remaining notes are on the crystal's structure and ground state.", "One structure of this formula that might lie lower, SiC (a second form in space group R3m, with 98 atoms in its primitive cell), went uncalculated, so the energy above the hull may be too low."]}, "run_times": {"this_property": ["r²SCAN single point with electric field gradients (12 atoms, 432 k-points): 8 s on 4 vCPUs (AMD EPYC).", "r²SCAN single point (12 atoms, 432 k-points): 4 s on 4 vCPUs (AMD EPYC).", "Together these used 48 vCPU-seconds."]}}